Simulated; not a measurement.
{"formula": "Fr2Bi2O5", "space_group": "P1", "property": "electric field gradients and quadrupole couplings", "method": {"name": "r²SCAN", "program": "dft", "known_error": "In our tests on 74 crystals, 83 quadrupole couplings of various elements lay typically 10% from the measured ones, and within 25% four times in five, though small ones can be far off."}, "notes": ["The gradients are for atoms at rest. Vzz is the tensor's principal value of largest size. A coupling is the size of eQVzz/h, for the isotope's tabulated quadrupole moment Q (Stone, IAEA, INDC(NDS)-0833, 2021, and for Bi arXiv:2503.19488). A site's number counts its element's sites in the structure's order. The gradients are calculated with harder PAW data than usual, which can change the gradients at elements other than Bi by about a tenth.", "Spin–orbit coupling is left out, which can move the gradients at and beside Bi. In our tests it moved some heavy elements' by next to nothing, and Bi's in Bi₂Se₃ by over half.", "The remaining notes are on the crystal's structure and ground state.", "Nearly all the compounds of Fr from which the hull is built are copies of like elements' compounds, so a missing competing phase is likelier than usual.", "The gap in r²SCAN is typically 20 to 30% too narrow, by our tests."], "caution": "Some of these results are doubtful; see the notes after them.", "structure": {"cell": {"a": 5.909, "b": 6.651, "c": 6.955, "alpha": 65.49, "beta": 69.51, "gamma": 62.05}, "sites": [["Fr", "1a", 0, 0, 0], ["Fr", "1a", 0.2302, 0.281, 0.2864], ["Bi", "1a", 0.42, 0.5265, 0.6177], ["Bi", "1a", 0.7677, 0.7611, 0.6956], ["O", "1a", 0.0557, 0.4827, 0.8569], ["O", "1a", 0.0972, 0.8522, 0.5037], ["O", "1a", 0.5041, 0.5719, 0.8647], ["O", "1a", 0.5524, 0.0525, 0.7907], ["O", "1a", 0.6929, 0.7449, 0.4373]], "relaxed_in": "r²SCAN", "starting_structure": "a guess, made by putting other elements into another crystal's structure, with its cell estimated from like compounds, by learned potentials and a fit to DFT's volumes"}, "values": {"sites": {"Fr1": {"Vzz_1e21_V_per_m2": -16.9, "asymmetry": 0.65}, "Fr2": {"Vzz_1e21_V_per_m2": -27.8, "asymmetry": 0.19}, "Bi1": {"Vzz_1e21_V_per_m2": -44.8, "asymmetry": 0.81, "Vzz_axis": "at 35° to its shortest bond (to O)", "isotope": "209Bi", "quadrupole_coupling_size_MHz": 458, "highest_NQR_line_MHz": 72.0}, "Bi2": {"Vzz_1e21_V_per_m2": 26.7, "asymmetry": 0.58, "Vzz_axis": "at 88° to its shortest bond (to O)", "isotope": "209Bi", "quadrupole_coupling_size_MHz": 272, "highest_NQR_line_MHz": 44.1}, "O1": {"Vzz_1e21_V_per_m2": 11.5, "asymmetry": 0.43, "isotope": "17O", "quadrupole_coupling_size_MHz": 7.09, "highest_NQR_line_MHz": 2.06}, "O2": {"Vzz_1e21_V_per_m2": 8.39, "asymmetry": 0.63, "isotope": "17O", "quadrupole_coupling_size_MHz": 5.19, "highest_NQR_line_MHz": 1.46}, "O3": {"Vzz_1e21_V_per_m2": 9.28, "asymmetry": 0.68, "isotope": "17O", "quadrupole_coupling_size_MHz": 5.75, "highest_NQR_line_MHz": 1.6}, "O4": {"Vzz_1e21_V_per_m2": 16.4, "asymmetry": 0.15, "isotope": "17O", "quadrupole_coupling_size_MHz": 10.1, "highest_NQR_line_MHz": 3.03}, "O5": {"Vzz_1e21_V_per_m2": 12.2, "asymmetry": 0.15, "isotope": "17O", "quadrupole_coupling_size_MHz": 7.52, "highest_NQR_line_MHz": 2.25}}}, "ground_state": {"method": "r²SCAN", "program": "dft", "energy_above_hull_meV_per_atom": 5, "magnetic_order": "none"}, "notes_on_the_results": {"notes": ["By Löwdin's projections, Bi1's p orbital along the axis of Vzz holds 0.73 electrons, and the two across it 0.54 each on average; Bi2's p orbital along the axis of Vzz holds 0.57 electrons, and the two across it 0.60 each on average. These counts move charge from anions to cations, so they compare only between sites with like neighbours, and to about 0.03 electron. In our tests an imbalance of under 0.2 electron followed the gradient poorly.", "Where the asymmetry is near 1, Vzz's sign and axis say little."]}, "run_times": {"this_property": ["r²SCAN single point with electric field gradients (9 atoms, 210 k-points, 800 eV cutoff): 49 s on 16 vCPUs (Intel Xeon).", "r²SCAN single point (9 atoms, 210 k-points): 11 s on 16 vCPUs (AMD EPYC).", "Together these used 16 vCPU-minutes."]}}